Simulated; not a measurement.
{"formula": "La5Bi3", "space_group": "P6_3/mcm", "property": "barrier to an atom's migration", "of": {"atom": "La", "mechanism": "vacancy", "path": "the easiest"}, "method": {"name": "r²SCAN+rVV10 in a supercell, on paths from nudged elastic bands in the learned potential PET-OMat", "program": "The DFT code, with UPET 0.3.1 and ASE 3.30 for the paths", "known_error": "For vacancies in eight pure metals in our tests, plain r²SCAN missed measured barriers by 0.12 eV on average."}, "notes": ["The barrier is the least energy, above the lowest form of one isolated vacancy, at which the hops that were found join into an endless path. The energy to make the vacancy, its binding to other defects, and zero-point motion are left out.", "The supercell has 48 atoms and repeats every 11.8 Å, with the crystal's lattice held. The vacancy is neutral, since the crystal is a metal.", "The potential's own figures and the size corrections come from structures that the learned potential PET-OMat relaxed and DFT didn't. The potential was trained on PBE.", "Only hops between La's own sites were tried, though in an alloy a path through another element's may be lower.", "Each energy has its own size correction, for the strain between the defect and its periodic copies, which the potential finds in a cell of 288 atoms.", "PET-OMat takes no spins as input, and learned mostly from parallel ones.", "An element's sites are numbered in the order in which the structure lists them.", "The search follows a limited number of forms and hops, and can miss a lower path.", "Fixed settings of the search for hops, unless a run says otherwise: BFGS relaxes the defect's forms to 0.015 eV/Å or for 150 steps, whichever comes first. Each hop is first relaxed halfway along, in up to 5 of the roomiest ways past the atoms in between. Only hops that may bear on a barrier, and a few more, get a band, by one of those ways. Another way gets one only if its middle lies below that band's top, so a lower way can be missed. A band starts with 5 to 9 images between its ends, and has springs of 1 eV/Å² and the improved tangent. FIRE moves it to 0.3 eV/Å or for 25 steps, and then, with its top image climbing and looser limits for the others, to 0.04 eV/Å or for 80 steps. A band that passes a resting place is split there. A top image that hasn't settled is then moved on its own, by BFGS. A hop is given up if its ends relax to other places, if over 0.12 eV/Å is left on its top image, or if an atom jumps over 2.2 Å between images. In a larger cell BFGS relaxes each form and saddle to 0.01 eV/Å or for 110 steps, with a saddle kept from moving along its unstable mode, or along its band if none is found. It counts as lost there if its fastest atom's distance to one of its 4 nearest neighbours changes by over 0.3 Å. Any band still running 120 minutes into the search is stopped, and so is any relaxation at 180 minutes.", "Fixed settings of the denser bands in PET-OMat: up to 12 hops that still have no saddle, and may decide the easiest path or the barrier that was asked for, get such bands from two starts, and keep the lower. Those have 7 to 35 images between their ends, whatever number the run has set, and springs of 5 eV/Å². FIRE moves them whole for up to 250 steps, and only then do their top images climb, by BFGS. They are given up 220 minutes into the search, and in this potential the search's other two limits on time are 180 minutes longer than usual.", "Fixed settings of DFT's correction of a hop: it takes up to 10 quasi-Newton steps, which start from the potential's force constants and move no atom over 0.2 Å. They end once the next is predicted to change the energy by under 0.02 eV, or 0.06 after the last that is allowed, and that change is added. A saddle whose first forces reach 0.15 eV/Å (rms) is also tested by a step off it, if any step is left.", "The values leave out spin–orbit coupling."], "caution": "The crystal's structure or ground state is in some doubt; see the notes after the results.", "values": {"barrier_eV": 0.97, "path_crosses_the_crystal": "along c", "hops_calculated_in_DFT": [{"between": "La1 and La1", "length_Å": 3.35, "direction": "along c", "saddle_above_the_lowest_form_eV": 0.97}], "neighbours_of_the_moving_atom": {"at_the_limiting_saddle": "3 Bi at 3.19 Å and 3 La at 3.75 Å", "nearest_other_atom_there": "Bi at 4.42 Å", "nearest_Bi_there_had_they_not_moved": "3.01 Å", "nearest_Bi_when_it_is_on_its_lattice_site": "6 at 3.45 Å"}, "size_correction_in_the_barrier_eV": 0.0, "by_the_learned_potential_alone": {"barrier_eV": 0.98, "energies_along_the_limiting_hop_without_size_correction_eV": [0.0, 0.27, 0.78, 0.98, 0.71, 0.23, 0.0], "limiting_hop_bows_by_Å": 0.0}}, "structure": {"cell": {"a": 9.688, "c": 6.7}, "sites": [["La", "4d", "1/3", "2/3", 0], ["La", "6g", 0.2522, 0, 0.25], ["Bi", "6g", 0.6156, 0, 0.25]], "relaxed_in": "r²SCAN+rVV10", "starting_structure": "a calculated one from the Materials Project"}, "ground_state": {"method": "r²SCAN+rVV10", "program": "dft", "energy_above_hull_meV_per_atom": 12, "magnetic_order": "ferromagnetic", "kind_of_order_is_decided_in_this_method": false}, "notes_on_the_results": {"notes": ["As the potential relaxes it, without DFT, the vacancy is lowest at La1. It is 0.32 eV higher at La2.", "The supercell's net moment is 6.7 μB with the vacancy at rest, and 7.8 at the saddle. Each was started from one pattern of spins, and other states of the spins or orbitals, which weren't searched, could shift the barrier.", "On the potential's vacancy and saddle, r²SCAN+rVV10 found forces of 0.05 eV/Å (rms). Relaxing them in r²SCAN+rVV10 moved atoms by up to 0.06 Å. That took 1 step for the vacancy and 1 step for the saddle.", "Of 6 candidate hops, the potential has a finished band for 4. With no correction for the cell's size, it has the limiting hop's top at 0.98 eV. The lowest hops that this calculation left to the potential are one from La2 to La2, of 4.23 Å along ⟨1 −1 0⟩, with its top at 1.19 eV; one from La2 to La2, of 4.15 Å along ⟨102⟩, at 1.47 eV; one from La1 to La2, of 4.05 Å, at 1.91 eV. Those with no finished band include one from La1 to La1, of 5.59 Å along ⟨1 −1 0⟩, whose roughly relaxed middle lies at 3.51 eV.", "Joining hops into one network in all three directions takes 2.06 eV, by a calculation that rests partly on structures which only the potential relaxed.", "In the supercell the potential has 0.98 eV for the saddle that limits its own easiest path, and on the same structures, with no atom moved, a second potential, MACE-MPA-0, has 0.92 eV.", "The remaining notes are on the crystal's structure and ground state.", "Learned potentials relaxed some other structures of this formula and put them higher, and DFT didn't calculate them, so one may still be lower.", "The magnetic order is undecided, since the lowest states are too close to rank with confidence. DFT often gives a metal weak moments that the real one lacks, so this one's may not be real."]}, "run_times": {"this_property": ["The learned potential PET-OMat, relaxations and nudged elastic bands for a vacancy's hops, then single points of the smaller cell in MACE-MPA-0 (47 atoms, at least 4 paths, minima and saddles relaxed again with 287 atoms): 87 s on 16 vCPUs (AMD EPYC).", "The learned potential PET-OMat, finite-difference Hessian to precondition DFT's steps, 2 runs (47 atoms): 22 to 23 s each on 4 vCPUs (Intel Xeon).", "r²SCAN+rVV10 single point, 4 runs (47 atoms, 32 k-points, spin-polarised): 3.5 to 4.5 min each on 16 vCPUs (AMD EPYC), summing to 17 min.", "Together these used 4.9 vCPU-hours."]}}